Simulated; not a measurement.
{"formula": "ZrCu4Ga", "space_group": "F-43m", "property": "optical response and colour of a metal", "method": {"name": "r²SCAN", "program": "dft", "known_error": "In our tests on 21 metals, its reflectance near 633 nm missed the measured one by 4 percentage points in the median, but by 19 to 28 in copper, TiN and AuAl₂, and in an earlier test by 38 in VN."}, "notes": ["The spectrum is that of independent particles, without local fields or spin–orbit coupling. The free electrons' damping isn't calculated, but taken as 0.1 eV. The transitions between bands are smeared by 0.1 eV, and their lifetimes, which would smooth peaks and dips, are left out.", "A reflectance is a flat surface's at normal incidence, and the colour is that of its mirror reflection in daylight. They and ε are means over polarisations. The film is free-standing and has that mean ε, and the sunlight is AM1.5G. The sphere is far smaller than the wavelength, and a value for a range is a mean over photon energy.", "r²SCAN puts the filled d bands of Cu too high, so any transitions from them begin too low, in a true metal by some tenths of an eV.", "The lowest plasmon is taken as the first energy at which ε₁ rises through zero with an ε₂ under 2, or under 5 if that zero is sharp. The strongest peak of energy loss can lie far higher. Over 8 eV ε₁ often grazes zero, so the plasmon can be many eV wide, and another zero could have counted. Its energy hasn't been tested against measurement."], "values": {"unscreened_plasma_energy_of_free_electrons_eV": 3.96, "lowest_plasmon_eV": 14.43, "interband_onset_eV": null, "reflectance_percent": {"450 nm": 62, "550 nm": 71, "633 nm": 72, "650 nm": 72}, "permittivity_at_633_nm": {"ε1": -18, "ε2": 35}, "interband_ε2": {"0.5 eV": 18, "0.75 eV": 9.2, "1 eV": 21, "1.25 eV": 83, "1.5 eV": 57, "2 eV": 33, "3 eV": 12, "5 eV": 11}, "plasmonic_quality_−ε1/ε2_at_633_nm": 0.51, "colour_CIELAB": {"L*": 87, "a*": 0, "b*": 7, "C*": 7}, "sunlight_absorbed_by_an_opaque_piece_percent": 34, "daylight_through_a_10_nm_film_percent": 16, "absorption_of_a_small_sphere_in_water_um2_per_um3": {"400 to 700 nm": 14, "700 to 1350 nm": 1.9}, "mean_interband_ε2_from_800_to_2500_nm": 37}, "structure": {"cell": {"a": 6.908}, "sites": [["Zr", "4a", 0, 0, 0], ["Cu", "16e", 0.625, 0.625, 0.625], ["Ga", "4c", 0.25, 0.25, 0.25]], "relaxed_in": "r²SCAN", "starting_structure": "a calculated one from the Alexandria database"}, "ground_state": {"method": "r²SCAN", "program": "dft", "energy_above_hull_meV_per_atom": 112, "magnetic_order": "none"}, "notes_on_the_results": {"notes": ["The mean ε₁ first rises through zero at 0.63 eV, but with an ε₂ of 15 that is too damped to count as a plasmon. The lowest zero that is sharp, or has little loss, is the plasmon at 14.43 eV.", "Up to 8 eV, the mean ε₂ of the transitions between bands has local peaks of 84 at 1.3 eV and 11 at 5.0 eV. It is already over 1 at 0.3 eV, the lowest energy that is looked at, so no onset is given. A clear window, in which it stays under 1 just above the plasmon, is looked for only where the plasmon lies under 5 eV.", "Between 0.5 and 5 eV, a small sphere of it in water absorbs with its most prominent peak at 4.60 eV, where its cross-section for each volume is 54 μm² per μm³ and ε is −1.3 + 8.5i. The sphere's plasmon needs ε₁ near −3.5 and a small ε₂."]}, "run_times": {"this_property": ["r²SCAN single point with independent-particle optics (6 atoms, 9×9×9 k-mesh, 84 bands, k·p interpolation between the k-points): 35 s on 4 vCPUs (Intel Xeon)."]}}